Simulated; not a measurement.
{"step": "MoO2(acac)* → MoO(acac)* + O*", "abbreviations": {"acac": "acetylacetonate, C5H7O2"}, "face": "Mo(111)", "about": "Part of a network of reactions for the thermal atomic layer deposition of Mo on itself. The slab was cut from the crystal at rev-vdW-DF2's lattice (a = 3.149 Å), and is 9.7 Å thick, with its lowest 50% of atoms held. In rev-vdW-DF2 its surface energy is 8% above that of the lowest face that was tried, (110). In rev-vdW-DF2's tests of this slab with Cl, CO and an adatom, a finer k-mesh than the energies' moved an energy of adsorption by up to 0.03 eV (1.5%), a wider cell (where the site was the same) by 0.010 eV (0.6%), and more held layers by 0.06 eV (3.7%), where the percentages are of those energies' mean size.", "method": "Plane-wave PAW DFT in our DFT code. rev-vdW-DF2 made the structures and vibrations, from starts that learned potentials proposed, and r²SCAN+rVV10, optB88-vdW and RPBE are single points on those structures. optB88-vdW is close kin to rev-vdW-DF2, so their agreement shows little, and RPBE has no dispersion, so it binds large fragments too weakly. A star marks what is adsorbed. Each fragment is alone in its cell on a clean face, where a film that grows is crowded and rough. Energies are electronic, with no zero-point energy unless they say so. The slab is Mo108, with its lowest 54 atoms held, in a cell of 1.55 nm² by 27.5 Å, with a dipole correction. Its k-mesh is 2×2 shifted for structures and 2×2 shifted for energies, which are extrapolated from a Gaussian smearing of 0.2 eV. Each energy had a search for lower electronic states. rev-vdW-DF2's also tested for a magnet, and the other methods have spin only where it found one. Wavenumbers are with the slab held still, so by the reduced mass the stretch of a bond to one of its atoms is too low, by up to about half where that atom is much the lighter. Reactants and products are each at their lowest found, and apart, from runs that aren't among those timed here. Atoms count as bonded within 1.22 times the sum of their covalent radii plus 0.1 Å, and hollows of different stacking aren't told apart.", "search": "The learned potential PET-MAD began 18 scans and 40 guesses with the bonds half made, and refined the lowest, which it also tried at 24 other places. Another learned potential climbed from 32 copies of the lowest tops. DFT tried 3 of the lowest paths, and a lower one may exist. Moves between sites and conformers are taken to be faster than the step. One calculator jumped between all these structures, which is the likely cause of any warning on its trajectory's energy.", "known_errors": ["Against 15 barriers of small molecules on Ru, Rh, Ir and NiAl, derived from measurements (three are those of functionals that match molecular beams, one of them RPBE), the mean absolute error was 0.41 eV (46% of the mean size) in rev-vdW-DF2, 0.50 (55%) in r²SCAN+rVV10, 0.35 (39%) in optB88-vdW and 0.16 (18%) in RPBE. On average rev-vdW-DF2 put the 7 from the gas 0.56 eV (77%) too low, the 5 splittings on the surface 0.29 eV (31%) too low and the 3 recombinations 0.28 eV (22%) too high. In rev-vdW-DF2, 29 differences between them of over 0.2 eV (0.87 on average) were 58% off, and 86% had the right sign. So rev-vdW-DF2 missed our pass mark (0.2 eV and 25%, with differences under 50% off and 85% right in sign). RPBE met it. Trends between faces are barely tested. No measured case had a halogen, a precursor or a large ligand, or was on Mo or a silicide.", "In all 26 whole reactions that were checked against tabulated enthalpies (of metal halides, carbonyls and RuO₄), all four methods put the way from the gaseous precursor to the film too far uphill, by a mean 1.6 to 1.9 eV a molecule (47% to 57% of the mean size). Their spread doesn't show this error, and how it's shared among the steps is unknown.", "A random 162 steps were searched again on PET-MAD alone, about three times as hard and from another seed. In rev-vdW-DF2 its top was over 0.1 eV lower (about 14% of a typical barrier) in 24, and that much higher in 11. Only 10 of the lower ones were converged saddles that lead to the products, and those were at most 0.5 eV lower.", "As a test of the program alone, VASP made r²SCAN+rVV10 single points on the same structures for 1099 steps of smaller fragments without spin. Its barriers differed from our DFT code's by a mean 0.004 eV (0.6% of their mean size), and by at most 0.03."], "outcome": "The top is a saddle that was converged on DFT's forces, with a negative curvature along its mode. DFT relaxations from its two sides gave the structures before and after it. Those could stop at 0.05 eV/Å, so either may be a shelf and no true minimum.", "top_above_the_reactants_eV": {"rev-vdW-DF2": 0.73, "r²SCAN+rVV10": 0.91, "optB88-vdW": 0.78, "RPBE": 0.69, "range": "0.22 eV, 28% of their mean size (0.18 eV without RPBE)"}, "reaction_energy_eV": {"rev-vdW-DF2": -0.11, "r²SCAN+rVV10": -0.09, "optB88-vdW": -0.08, "RPBE": -0.04, "range": "0.07 eV, of values near zero (0.03 eV without RPBE)", "signs": "agree"}, "rates": {"about": "By transition-state theory, at kT/h over the highest in free energy of the top and the two sides, with no tunnelling, diffusion or count of equivalent paths. Where two fragments meet, a constant is per site, and is to be multiplied by both coverages. The adsorbate's atoms vibrate harmonically on a rigid slab, with imaginary modes and those under 50 cm⁻¹ raised to that, which understates the entropy of what is loosely bound.", "°C": [200, 300, 400], "forward": {"rev-vdW-DF2_zero_point_change_to_the_top_eV": -0.06, "rev-vdW-DF2_prefactor_over_the_top_at_300_°C_per_s": "4.5e+12", "log10_rate_constant_per_s": {"rev-vdW-DF2": [5.4, 6.7, 7.6], "r²SCAN+rVV10": [3.6, 5.2, 6.3], "optB88-vdW": [5.0, 6.4, 7.3], "RPBE": [5.9, 7.1, 8.0], "range": [2.3, 1.9, 1.7], "range_without_RPBE": [1.8, 1.5, 1.3]}}, "backward": {"rev-vdW-DF2_zero_point_change_to_the_top_eV": -0.05, "rev-vdW-DF2_prefactor_over_the_top_at_300_°C_per_s": "3.9e+12", "log10_rate_constant_per_s": {"rev-vdW-DF2": [4.2, 5.6, 6.7], "r²SCAN+rVV10": [2.4, 4.2, 5.5], "optB88-vdW": [4.0, 5.5, 6.6], "RPBE": [5.3, 6.6, 7.5], "range": [2.9, 2.4, 2.0], "range_without_RPBE": [1.8, 1.4, 1.2]}}}, "in_rev-vdW-DF2": {"apart": {"MoO2(acac)*": "Mo to 7 Mo; C to 2 Mo; O to 1 Mo (×2); C to 1 Mo; O to 2 Mo (×2)", "MoO(acac)*": "Mo to 7 Mo; C to 2 Mo; O to 1 Mo (×2); C to 1 Mo (×2); O to 2 Mo", "O*": "O to 4 Mo"}, "along_the_path": {"before": {"eV_against_the_top_on_the_structures_mesh": -0.68, "parting_Mo1–O16_Å": 2.0, "bonded": "Mo to 7 Mo; C to 1 Mo; O to 1 Mo (×2); C to 2 Mo (×2); O to 2 Mo (×2)"}, "top": {"eV_against_the_top_on_the_structures_mesh": 0.0, "parting_Mo1–O16_Å": 2.81, "bonded": "Mo to 7 Mo; C to 1 Mo; O to 1 Mo (×2); C to 2 Mo (×2); O to 2 Mo (×2)"}, "after": {"eV_against_the_top_on_the_structures_mesh": -0.7, "parting_Mo1–O16_Å": 3.75, "bonded": "Mo to 7 Mo; C to 1 Mo; O to 1 Mo (×2); C to 2 Mo (×2); O to 4 Mo; O to 2 Mo"}}, "at_the_top": {"bonds_to_the_slab_Å": {"Mo1–Mo(s)": [2.54, 2.68, 2.74, 2.86, 3.03, 3.12, 3.15], "C6–Mo(s)": [2.22], "O7–Mo(s)": [2.11], "C8–Mo(s)": [2.29, 2.61], "C10–Mo(s)": [2.33, 2.63], "O15–Mo(s)": [2.12], "O16–Mo(s)": [1.96, 2.02], "O17–Mo(s)": [2.02, 2.06]}, "own_bonds_Å": {"C2–C6": 1.51, "Mo1–O7": 2.12, "C6–O7": 1.39, "C6–C8": 1.48, "C8–C10": 1.47, "C10–C11": 1.51, "Mo1–O15": 2.07, "C10–O15": 1.4, "Mo1–O17": 2.03}, "bader_charge_e": -2.78, "bader_charges_e": {"Mo1": 0.99, "C2": 0.03, "C6": 0.34, "O7": -1.04, "C8": -0.27, "C10": 0.3, "C11": 0.02, "O15": -1.07, "O16": -1.03, "O17": -1.06}, "work_function_eV": {"clean": 4.27, "with_it": 4.17}, "d_band_centre_of_the_bonded_atoms_when_clean_eV": -0.16, "largest_move_of_a_slab_atom_Å": 0.29, "wavenumbers_cm-1": "157i 69 102 121 145 152 177 203 221 238 262 267 279 302 314 363 370 376 387 427 458 507 526 532 542 614 733 785 907 953 974 996 999 1044 1135 1181 1200 1300 1338 1340 1408 1414 1418 1420 2703 2889 2892 2958 2964 2988 3005", "structure_Å": "Mo1 0.00 0.00 1.02; C2 -1.61 -3.70 2.80; H3 -2.43 -4.33 2.43; H4 -1.83 -3.41 3.85; H5 -0.68 -4.29 2.80; C6 -1.47 -2.47 1.94; O7 -0.27 -1.78 2.13; C8 -2.70 -1.70 1.63; H9 -3.60 -2.23 2.04; C10 -2.85 -0.24 1.80; C11 -4.05 0.24 2.59; H12 -4.97 -0.26 2.23; H13 -4.19 1.32 2.49; H14 -3.91 0.00 3.66; O15 -1.73 0.56 2.01; O16 0.83 2.68 1.14; O17 2.00 -0.31 1.19; Mo(s) -0.08 0.05 -1.51; Mo(s) -2.36 -1.25 -0.58; Mo(s) 2.21 -1.26 -0.62; Mo(s) -0.12 2.66 -0.65; Mo(s) 2.10 1.48 0.24; Mo(s) -0.11 -2.61 0.19; Mo(s) -2.37 1.34 0.16; Mo(s) -4.58 -2.58 0.06"}}, "notes": ["Whatever has over nine atoms other than H is in a wider cell than the rest. Each energy is taken against its own cell's clean slab."], "run_times": ["a search for a fragment's poses with the learned potential PET-MAD (125 atoms): 828 s on 16 vCPUs (AMD EPYC).", "a search for a step's saddles with the learned potential PET-MAD (125 atoms): 1,596 s on 16 vCPUs (Intel Xeon).", "rev-vdW-DF2 search for a saddle and its ends in our DFT code, with the learned potential PET-MAD choosing the steps, 2 runs (125 atoms): 1,974 to 2,018 s each on 16 vCPUs (AMD EPYC, Intel Xeon).", "rev-vdW-DF2 relaxation of a slab in our DFT code (108 atoms): 110 s on 16 vCPUs (AMD EPYC).", "rev-vdW-DF2 single point on a slab in our DFT code, with a search for lower electronic states, 3 runs (108 to 125 atoms): 54 to 905 s each on 16 vCPUs (AMD EPYC).", "r²SCAN+rVV10 single point on a slab in our DFT code, with a search for lower electronic states, 2 runs (108 to 125 atoms): 330 to 351 s each on 16 vCPUs (Intel Xeon).", "optB88-vdW single point on a slab in our DFT code, with a search for lower electronic states, 2 runs (108 to 125 atoms): 64 to 98 s each on 16 vCPUs (AMD EPYC).", "RPBE single point on a slab in our DFT code, with a search for lower electronic states, 2 runs (108 to 125 atoms): 70 to 84 s each on 16 vCPUs (AMD EPYC).", "searches for saddles and their ends with a learned potential, and not DFT (125 atoms): 60 s on one shared H100.", "rev-vdW-DF2 force constants of an adsorbate by finite differences in our DFT code, 3 runs (125 atoms): 1,417 to 1,683 s each on 16 vCPUs (AMD EPYC)."]}